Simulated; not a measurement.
{"formula": "C7H17NO2Si", "space_group": "P2_1", "property": "relaxed structure and formation energy", "method": {"name": "r²SCAN+rVV10", "program": "dft", "known_error": "On molecular and organic crystals with hydrogen in our tests, none with a Hubbard U, it put 14 formation energies 0.1 eV per atom below their measured enthalpies, and made volumes 5% too small, on average. Its competing phases and elements may have used any of our builds. Put on one zero, their energies agreed within 0.13 meV per atom in nine of ten, but about one magnetic run in fifty ended in another state."}, "notes": ["The hull is built from a list of measured and predicted phases of these elements, in the same method. Most of those were relaxed by a learned potential and then loosely by DFT, which in a few left the potential's cell as it was.", "The formation energy leaves out zero-point energy, which matters with so much hydrogen, and in our tests those of compounds rich in N–H bonds lay 0.06 to 0.19 eV per atom below their measured enthalpies.", "The cohesive energy is relative to free atoms, and not to free molecules.", "An organic compound can lie far above the hull and still keep, since its bonds change only over high barriers.", "The groups are judged by their atoms' distances, and leave out bonds to metals.", "A label such as H1 counts that element's sites, in the structure's order.", "The formation energy is relative to N₂ molecules, H₂ molecules, diamond Si, graphite and O₂ molecules.", "Our list of phases has no other structure of this formula, so none was compared.", "In a crystal of molecules, the gap in r²SCAN+rVV10 was typically 35 to 45% narrower than by G₀W₀ in our tests."], "structure": {"cell": {"a": 6.541, "b": 5.828, "c": 12.728, "beta": 101.8}, "sites": [["N", "2a", 0.2165, 0.0026, 0.462], ["H", "2a", -0.0112, 0.4041, 0.1842], ["H", "2a", 0.0554, 0.1265, 0.9121], ["H", "2a", 0.0806, 0.3775, 0.0631], ["H", "2a", 0.1008, 0.5464, 0.7061], ["H", "2a", 0.13, 0.2515, 0.7405], ["H", "2a", 0.1455, 0.9672, 0.5255], ["H", "2a", 0.1775, 0.3503, 0.616], ["H", "2a", 0.1702, 0.1686, 0.4348], ["H", "2a", 0.2329, 0.0201, 0.2446], ["H", "2a", 0.3164, 0.9155, 0.0447], ["H", "2a", 0.377, 1.0015, 0.4882], ["H", "2a", 0.3412, 0.978, 0.7198], ["H", "2a", 0.4472, 0.8994, 0.3325], ["H", "2a", 0.4282, 0.3686, 0.8802], ["H", "2a", 0.4543, 0.6657, 0.023], ["H", "2a", 0.4584, 0.3279, 0.3241], ["H", "2a", 0.4871, 0.7701, 0.8033], ["Si", "2a", 0.3132, 0.6319, 0.1897], ["C", "2a", 0.0577, 0.4978, 0.1257], ["C", "2a", 0.079, 0.3713, 0.675], ["C", "2a", 0.1502, 0.8299, 0.3734], ["C", "2a", 0.1936, 0.5904, 0.4254], ["C", "2a", 0.2866, 0.8643, 0.2902], ["C", "2a", 0.4244, 0.7843, 0.0845], ["C", "2a", 0.498, 0.907, 0.7458], ["O", "2a", 0.0632, 0.4328, 0.3918], ["O", "2a", 0.3558, 0.5689, 0.4957]], "relaxed_in": "r²SCAN+rVV10", "before_relaxation": {"source": "a measured one from the Crystallography Open Database", "space_group": "P2_1", "cell": {"a": 6.627, "b": 5.885, "c": 12.944, "beta": 101.24}, "sites": [["N", "2a", 0.218, 0, 0.4605], ["H", "2a", 0.0067, 0.421, 0.181], ["H", "2a", 0.0319, 0.1202, 0.9048], ["H", "2a", 0.0876, 0.3946, 0.0729], ["H", "2a", 0.0912, 0.5257, 0.6999], ["H", "2a", 0.1187, 0.2629, 0.7313], ["H", "2a", 0.152, 0.9673, 0.5157], ["H", "2a", 0.1554, 0.3469, 0.6188], ["H", "2a", 0.1754, 0.1463, 0.4332], ["H", "2a", 0.2403, 0.0024, 0.2518], ["H", "2a", 0.3231, 0.9024, 0.0519], ["H", "2a", 0.3606, 0.9993, 0.484], ["H", "2a", 0.363, 0.9817, 0.7248], ["H", "2a", 0.4303, 0.8954, 0.3307], ["H", "2a", 0.4495, 0.368, 0.8806], ["H", "2a", 0.453, 0.6814, 0.0342], ["H", "2a", 0.4537, 0.3435, 0.3104], ["H", "2a", 0.488, 0.7955, 0.8019], ["Si", "2a", 0.3149, 0.6362, 0.19], ["C", "2a", 0.0645, 0.502, 0.1273], ["C", "2a", 0.0733, 0.3696, 0.6733], ["C", "2a", 0.1535, 0.8278, 0.3736], ["C", "2a", 0.1961, 0.5903, 0.4252], ["C", "2a", 0.2896, 0.8627, 0.2913], ["C", "2a", 0.4233, 0.7904, 0.0865], ["C", "2a", 0.4984, 0.9126, 0.7493], ["O", "2a", 0.0663, 0.4347, 0.3939], ["O", "2a", 0.357, 0.5705, 0.493]]}}, "values": {"formation_energy_eV_per_atom": -0.355, "energy_above_hull_meV_per_atom": 185, "cohesive_energy_eV_per_atom": 4.25, "band_gap_eV": 5.32, "gap_is_direct": true, "least_direct_gap_eV": 5.32, "density_g_per_cm3": 1.23, "volume_Å3_per_atom": 8.48, "magnetic_order": "none", "covalent_groups_of_non_metals_per_formula_unit": {"C7H17NO2Si": 1}, "dimensions_of_bonding": 0, "is_polar": true, "nearest_neighbours_Å": {"N–H": 1.03, "H–C": 1.09, "C–O": 1.25, "N–C": 1.51, "Si–C": 1.87}, "neighbours": {"N": "3 H (2 at 1.03 and 1 at 1.05 Å) and 1 C at 1.51 Å", "H1, H2, H3, H4, H5, H7, H9, H10, H12, H13, H14, H15, H16 and H17": "1 C at 1.09 to 1.10 Å", "H6 and H11": "1 N at 1.03 Å, facing 1 O at 1.76 to 1.90 Å (N–H···O 161 to 162°)", "H8": "1 N at 1.05 Å, facing 1 O at 1.73 Å (N–H···O 173°)", "Si": "4 C (3 at 1.87 and 1 at 1.90 Å) [SiC₄ tetrahedron, angles 104 to 113°]", "C1, C6 and C7": "3 H at 1.09 Å and 1 Si at 1.87 Å", "C2": "3 H at 1.09 Å and 1 C at 1.52 Å", "C3": "1 N at 1.51 Å and 3 C (1 at 1.52, 1 at 1.53 and 1 at 1.55 Å)", "C4": "2 O at 1.25 and 1.27 Å (126° apart) and 1 C at 1.55 Å", "C5": "2 H at 1.10 Å (106° apart), 1 C at 1.53 Å and 1 Si at 1.90 Å (C–C–Si 121°)", "O1 and O2": "1 C at 1.25 to 1.27 Å"}, "lowest_mixture_of_other_formulas": [{"formula": "CH4", "space_group": "I-43m", "share_of_atoms": 0.625, "formation_energy_eV_per_atom": -0.258, "structure_is_from": "the Materials Project"}, {"formula": "NH3", "space_group": "P2_13", "share_of_atoms": 0.143, "formation_energy_eV_per_atom": -0.365, "structure_is_from": "the Materials Project"}, {"formula": "C", "share_of_atoms": 0.125}, {"formula": "SiO2", "space_group": "P3_221", "share_of_atoms": 0.107, "formation_energy_eV_per_atom": -3.055, "structure_is_from": "the Materials Project"}], "energy_above_that_mixture_meV_per_atom": 185}, "measured": ["Measured at 99 K: a = 6.627 Å, b = 5.885 Å, c = 12.944 Å and β = 101.24° (Falgner et al., Organometallics, 2009; COD 4070046). The relaxed volume is 4.1% smaller. In the measured cell, the relaxed fractional coordinates put every atom but H within 0.06 Å of its measured place, and every H within 0.20 Å. A measured place of H is often rough, above all where it was found with X-rays, which hardly see H and put it too near the atom that it is bonded to."], "notes_on_the_results": {"notes": ["DFT reaches this structure both by itself and after a learned potential has taken the relaxation's first steps. No distortion of lower symmetry was looked for, except any that an order of spins or orbitals brings, so the crystal may be unstable against one.", "The strongest bonds, judged by their lengths, form separate H₁₇SiC₇O₂N groups, and the shortest contact between those is H–O at 1.73 Å. Between atoms other than H it is N–O at 2.77 Å.", "No moments survive from a start with parallel spins.", "The band gap is direct, at the zone-boundary point k = (0, 0, 0.5). Here k is in the reciprocal axes of the conventional cell."]}, "run_times": {"relaxation_and_ground_state": ["The learned potential PET-MAD, first guess at the structure, which DFT may not use (56 atoms): 61 s on 4 vCPUs (AMD EPYC).", "r²SCAN+rVV10 single point, 2 runs (56 atoms, 24 k-points, spin-polarised): 16 s each on 16 vCPUs (AMD EPYC).", "r²SCAN+rVV10 relaxation, 4 runs (56 atoms): from 14 s (12 k-points, 5 steps) to 30 s (24 k-points, 10 steps) on 16 vCPUs (AMD EPYC), summing to 84 s.", "r²SCAN+rVV10 single point with band energies, 2 runs (56 atoms, 24 k-points): 15 s (bands at 18 k-points) and 37 s (bands at 76 k-points) on 16 vCPUs (AMD EPYC).", "Together these used 49 vCPU-minutes."]}}